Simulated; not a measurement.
{"formula": "Ti3Ga", "space_group": "P6_3/mmc", "property": "electric field gradients and quadrupole couplings", "method": {"name": "r²SCAN", "program": "dft", "known_error": "In our tests on 74 crystals, 83 quadrupole couplings of various elements lay typically 10% from the measured ones, and within 25% four times in five, though small ones can be far off."}, "notes": ["The gradients are for atoms at rest. Vzz is the tensor's principal value of largest size. A coupling is the size of eQVzz/h, for the isotope's tabulated quadrupole moment Q (Stone, IAEA, INDC(NDS)-0833, 2021)."], "caution": "Some of these results are doubtful; see the notes after them.", "structure": {"cell": {"a": 5.684, "c": 4.62}, "sites": [["Ti", "6h", 0.8294, 0.6588, 0.25], ["Ga", "2c", "1/3", "2/3", 0.25]], "relaxed_in": "r²SCAN", "starting_structure": "a measured one from the Crystallography Open Database"}, "values": {"sites": {"Ti": {"Vzz_1e21_V_per_m2": -2.38, "asymmetry": 0.18, "isotope": "49Ti", "quadrupole_coupling_size_MHz": 14.2, "highest_NQR_line_MHz": 3.04}, "Ga": {"Vzz_1e21_V_per_m2": 0.02}}}, "ground_state": {"method": "r²SCAN", "program": "dft", "energy_above_hull_meV_per_atom": 0, "magnetic_order": "none"}, "notes_on_the_results": {"notes": ["At Ga, a coarser mesh of k-points changes the gradient by 32%.", "By Löwdin's projections, Ga's p orbital along the axis of Vzz holds 0.97 electrons, and the two across it 0.96 each on average. These counts move charge from anions to cations, so they compare only between sites with like neighbours, and to about 0.03 electron. So small an imbalance says little about the gradient.", "At Ti, a coarser mesh of k-points may change the gradient by up to a quarter, or by 0.04 × 10²¹ V/m² where it is small.", "At Ga the asymmetry comes out as 0.00, with Vzz along c, and 69Ga's coupling and highest NQR line as 0.099 and 0.049 MHz. Only Vzz is given as a value, and it shows only that the gradient is near zero, since in a metal so small a one may be mostly the k-mesh's noise."]}, "run_times": {"this_property": ["r²SCAN single point with electric field gradients (8 atoms, 4,050 k-points): 5 s on 16 vCPUs (AMD EPYC).", "r²SCAN single point with electric field gradients (8 atoms, 1,694 k-points): 25 s on 4 vCPUs (AMD EPYC).", "r²SCAN single point (8 atoms, 891 k-points): 22 s on 4 vCPUs (AMD EPYC).", "Together these used 4.5 vCPU-minutes."]}}